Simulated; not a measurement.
{"formula": "Au4In3Sn3", "space_group": "Cm", "property": "optical response and colour of a metal", "method": {"name": "r²SCAN", "program": "dft", "known_error": "In our tests on 21 metals, its reflectance near 633 nm missed the measured one by 4 percentage points in the median, but by 19 to 28 in copper, TiN and AuAl₂, and in an earlier test by 38 in VN."}, "notes": ["The spectrum is that of independent particles, without local fields or spin–orbit coupling. The free electrons' damping isn't calculated, but taken as 0.1 eV. The transitions between bands are smeared by 0.1 eV, and their lifetimes, which would smooth peaks and dips, are left out.", "A reflectance is a flat surface's at normal incidence, and the colour is that of its mirror reflection in daylight. They and ε are means over polarisations. The film is free-standing and has that mean ε, and the sunlight is AM1.5G. The sphere is far smaller than the wavelength, and a value for a range is a mean over photon energy.", "r²SCAN puts the filled d bands of Au too high, so any transitions from them begin too low, in a true metal by some tenths of an eV.", "The lowest plasmon is taken as the first energy at which ε₁ rises through zero with an ε₂ under 2, or under 5 if that zero is sharp. The strongest peak of energy loss can lie far higher. Over 8 eV ε₁ often grazes zero, so the plasmon can be many eV wide, and another zero could have counted. Its energy hasn't been tested against measurement."], "structure": {"cell": {"a": 7.877, "b": 4.513, "c": 13.292, "beta": 89.98}, "sites": [["Au", "2a", 0, 0, 0], ["Au", "2a", 0.0007, 0, 0.2145], ["Au", "2a", 0.3341, 0, 0.5017], ["Au", "2a", 0.3356, 0, 0.7143], ["In", "2a", 0.333, 0, 0.2889], ["In", "2a", 1.0021, 0, 0.4282], ["In", "2a", 1.0031, 0, 0.7846], ["Sn", "2a", 0.3327, 0, 0.927], ["Sn", "2a", 0.6684, 0, 0.1153], ["Sn", "2a", 0.6669, 0, 0.6059]], "relaxed_in": "r²SCAN", "starting_structure": "a calculated one from the Materials Project"}, "values": {"unscreened_plasma_energy_of_free_electrons_eV": 5.59, "least_unscreened_plasma_energy_over_polarisations_eV": 4.35, "polarisation_of_plasmon_and_onset": "in the direction in which the crystal conducts best", "lowest_plasmon_eV": 11.95, "interband_onset_eV": null, "reflectance_percent": {"450 nm": 74, "550 nm": 77, "633 nm": 79, "650 nm": 78}, "permittivity_at_633_nm": {"ε1": -26, "ε2": 26}, "interband_ε2": {"0.5 eV": 111, "0.75 eV": 59, "1 eV": 46, "1.25 eV": 54, "1.5 eV": 41, "2 eV": 24, "3 eV": 9.2, "5 eV": 4.1}, "plasmonic_quality_−ε1/ε2_at_633_nm": 1.0, "colour_CIELAB": {"L*": 90, "a*": 1, "b*": 2, "C*": 2}, "sunlight_absorbed_by_an_opaque_piece_percent": 23, "daylight_through_a_10_nm_film_percent": 17, "width_of_hyperbolic_range_eV": 0.0, "absorption_of_a_small_sphere_in_water_um2_per_um3": {"400 to 700 nm": 10, "700 to 1350 nm": 2.5}, "mean_interband_ε2_from_800_to_2500_nm": 57}, "ground_state": {"method": "r²SCAN", "program": "dft", "energy_above_hull_meV_per_atom": 10, "magnetic_order": "none"}, "notes_on_the_results": {"notes": ["The free electrons' plasma energy is 5.59 eV (6.1 along a, 6.1 along b and 4.3 along c). The plasmon is given for light polarised in the direction in which the crystal conducts best. With the transitions between bands, the lowest plasmon lies at 11.95 eV, where that polarisation's ε₁ rises through zero and ε₂, with the free electrons' part, is 1.1.", "For light polarised in the direction in which the crystal conducts best, the ε₂ of the transitions between bands is already over 1 at 0.3 eV, the lowest energy that is looked at, so no onset is given. A clear window, in which it stays under 1 just above the plasmon, is looked for only where the plasmon lies under 5 eV.", "At 633 nm, depending on the polarisation, the reflectance runs from 76 to 80%, a contrast of 4 points.", "Between 0.5 and 5 eV, a small sphere of it in water absorbs with its most prominent peak at 4.13 eV, where its cross-section for each volume is 90 μm² per μm³ and ε is −3.7 + 4.1i for the polarisation that absorbs most. By 5 eV that cross-section has risen further, to 130. The sphere's plasmon needs ε₁ near −3.5 and a small ε₂.", "From 0.95 eV to 1.23 eV, ε₁ is negative for one polarisation and positive for another. But to count as hyperbolic it has to be larger in size than ε₂ in both, and no such range is 0.05 eV wide. Within that stretch it comes nearest at 1.12 eV, where ε is −29 + 50i along a and 7.5 + 61i along c.", "The remaining notes are on the crystal's structure and ground state.", "The crystal's structure is within 0.1 Å of space group P3m1."]}, "run_times": {"this_property": ["r²SCAN single point with independent-particle optics (10 atoms, 240 k-points, 147 bands, k·p interpolation between the k-points): 7.5 min on 4 vCPUs (Intel Xeon)."]}}